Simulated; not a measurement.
{"formula": "YTaO4", "space_group": "I4_1/a", "property": "point defect", "of": {"defect": "W on Ta's site"}, "method": {"name": "r²SCAN supercell at one k-point, searched from several starting structures in PBEsol, relaxed in VASP, given its energies by single points in our DFT code, corrected for its size, and set against HSE06's band edges", "program": "VASP 6.6.1 for the supercells' structures, with our DFT code for their energies, our DFT code for the band edges and the permittivity, and pydefect 0.10.1 for the correction", "known_error": "Twenty donors' levels were 0.15 eV from measured ones on average, but the seven deeper than 0.1 eV were 0.4 off and the worst 1.4; formation energies were 0.5 eV off for Schottky and Frenkel pairs, nearly all in halides, and a like calculation of neutral oxygen vacancies was 0.8 eV off. All those tests but the oxygen vacancies' had VASP's energies for the supercells, and not our DFT code's. The cells weren't relaxed again in our DFT code, which would usually change the energies only slightly. A capture's relaxation and emission peak are more sensitive to that."}, "notes": ["Charges from +1 to −1 were calculated, in a supercell of 60 atoms whose images lie 9.9 Å apart. There, at one mean-value k-point, away from Γ, VASP relaxed twelve defect structures with PBEsol, and then, with r²SCAN, the best at each charge that the defect held. A relaxation stops, often at its first step in the second functional, once it is predicted to gain under 4 meV more in the first or 8 meV in the second, and that gain is counted. One that runs out of steps may have up to 50 meV left. The size correction (after Kumagai and Oba) uses a static permittivity of 15 to 21 by axis.", "Where W has a partly filled d or f shell, its levels are less sure, since r²SCAN misplaces such a shell.", "Each charge's spin was chosen at a k-point that splits degenerate levels, and in PBEsol unless another came close there, so a higher one may be the true one. Only the nearest neighbours are listed, so longer bonds may be left out. In such a compound of Ta, HSE06's gap may be too wide as well as too narrow, and the levels' depths err with it. The edges' error also passes into the formation energies of charged states, and of those with a shallow or localised carrier.", "Spin–orbit coupling is left out, though it is strong in the 5d shell of W, so any level or spin that involves that shell is less sure.", "The remaining notes are on the crystal's structure and ground state.", "In a wide-gap oxide of Ti, V, Nb, Ta, Mo or W, the gap in r²SCAN is typically 0 to 15% below the measured edge of absorption, by our tests."], "caution": "Some of these results are doubtful; see the notes after them.", "values": {"host_band_gap_eV": 6.06, "stable_charges": [1, 0, -1], "transition_levels": [{"charges": "+1/0", "above_valence_band_eV": 4.24, "below_conduction_band_eV": 1.82}, {"charges": "0/-1", "above_valence_band_eV": 4.9, "below_conduction_band_eV": 1.16}], "formation_energy_with_fermi_level_at_valence_band_top_eV": {"+1": -3.68, "0": 0.56, "-1": 5.46}, "formation_energy_with_fermi_level_in_mid_gap_eV": -0.65, "growth_for_these_energies": {"favours_the_defect": "most", "chemical_potentials_from_elements_at_0_K_eV": {"W": 0.0, "Ta": -3.19}, "in_equilibrium_with": ["solid WO₂ from the Materials Project", "solid Y₂WO₆ from the Materials Project"]}, "unpaired_electrons": {"+1": 0, "0": 1, "-1": 2}, "capture_of_a_carrier": {"charge_before": 0, "captures": "hole", "zero_phonon_line_eV": 4.24, "relaxation_energy_eV": 1.03, "mean_phonon_energy_meV": 84, "huang_rhys_factor": 12.3, "classical_barrier_to_nonradiative_capture_eV": 2.48, "emission_peak_if_radiative_eV": 3.2, "emission_width_at_300_K_eV": 0.72}}, "structure": {"origin_choice": 2, "cell": {"a": 5.198, "c": 10.96}, "sites": [["Y", "4a", 0, 0.25, 0.125], ["Ta", "4b", 0, 0.25, 0.625], ["O", "16f", 0.1793, 0.0015, 0.7156]], "relaxed_in": "r²SCAN", "starting_structure": "a guess, made by putting other elements into another crystal's structure, and relaxing or resizing it with learned potentials"}, "ground_state": {"method": "r²SCAN", "program": "our DFT code", "energy_above_hull_meV_per_atom": 15, "magnetic_order": "none"}, "notes_on_the_results": {"notes": ["Aligned by the mean electrostatic potential, HSE06's valence-band top lies 0.71 eV below r²SCAN's, and its conduction-band bottom 0.40 eV above r²SCAN's, whose gap is 4.94 eV with the supercell's settings. These values leave out spin–orbit coupling, which narrows the ground state's gap by 0.02 eV. Unless it is said below, a deep level stays put while those edges move, so its depth changes by that edge's shift.", "The formation energies and levels are from single points in our DFT code with r²SCAN, at the same k-point, on the structures that VASP relaxed: the perfect cell's and the defect's at charges of +1, 0 and −1. The elements' energies are our DFT code's too, as the chemical potentials are. The structures, the spins, the orbitals that decide which states count and the relaxation that follows a capture are VASP's. So are r²SCAN's own gap and band edges above, and the energy by which the perfect crystal traps a carrier, which therefore compares only roughly with the energies here.", "At a charge of +1, it has 4 O at 1.80 Å, where Ta had 4 O at 1.88 Å. At a charge of 0, with one unpaired electron and 81% of the atoms' spin on one W, it has 4 O at 1.86 Å, where Ta had 4 O at 1.88 Å. At a charge of −1, with two unpaired electrons and 85% of the atoms' spin on one W, it has 4 O at 1.96 Å, where Ta had 4 O at 1.88 Å.", "At a charge of 0 the defect can capture a hole from the valence-band top, which frees 4.24 eV. The atoms then move, by 1.8 amu^½ Å in mass-weighted distance, and give 1.03 eV to phonons, so the emission peaks at 3.20 eV. Of that relaxation, 0.43 eV is the correction for the cell's size, mostly for the ions' polarisation beyond it. The motion and its forces are only those within the cell. By the forces that set off that motion, the phonons' mean energy is 84 meV, and so the Huang–Rhys factor is 12. That makes the band 0.70 eV wide at half its height in the cold, and 0.72 eV at 300 K. The two states' parabolas cross 2.5 eV up, which is the classical barrier to capture without light. Any error in HSE06's gap passes into these energies. Stiff modes rule the phonons' mean energy, so the Huang–Rhys factor is a lower bound. This isn't the light of a transition within W's own d or f shells, which wasn't calculated. The hole is taken from its band's edge, though by this method it first traps itself in this crystal, by 0.48 eV, which would lower the zero-phonon line by as much. In our tests in GaN, this method's emission peaks were 0.15 to 0.9 eV too low.", "O₂ is taken as no richer than at 1000 K and 1 bar, and all else is at 0 K. With the Fermi level less than 3.68 eV above the valence-band top, or less than 0.60 eV below the conduction-band bottom, its energy is below zero, so it would form until it had pushed the Fermi level back.", "The remaining notes are on the crystal's structure and ground state.", "The crystal lies 15 meV per atom above another structure of this formula, a measured one (COD 1535553) in space group P2/c."]}, "run_times": {"this_property": ["Our DFT code, r²SCAN single point (12 atoms, 75 k-points): 7 s on 4 vCPUs (Intel Xeon).", "Our DFT code, HSE06 single point with band energies (12 atoms, 32 k-points, bands at 4 k-points): 28 s on 16 vCPUs (Intel Xeon).", "Our DFT code, r²SCAN single point with band energies (12 atoms, 128 k-points, bands at 4 k-points): 9 s on 4 vCPUs (Intel Xeon).", "Our DFT code, r²SCAN DFPT Γ-point phonons, permittivity and Born charges with their ground state (12 atoms, 75 k-points, further k-points of its own for the field's response): 15 s on 16 vCPUs (AMD EPYC).", "pydefect, finite-size charge corrections, 13 runs: 2 to 6 s each on 4 vCPUs, summing to 43 s.", "Our DFT code, r²SCAN single point, 4 runs (60 atoms, 1 k-point): from 18 s to 39 s (charged cell) on 4 vCPUs (Intel Xeon), summing to 2.1 min.", "Its runs, timed or not, include those on the perfect crystal, and any on an element, but not those behind its hull of competing phases."]}}